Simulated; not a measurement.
{"formula": "Cs3GaO3", "space_group": "C2/m", "property": "effective masses", "method": {"name": "r²SCAN without spin–orbit coupling or phonons, as the bare bands' conductivity masses, averaged over each edge's carriers at 300 K", "program": "The DFT code and BoltzTraP2 26.3.1", "known_error": "We have no test on bands as narrow as its holes', whose masses depend strongly on the functional, and whose real carriers often hop as small polarons, while in our tests the electrons' masses of 12 semiconductors were 8% off HSE06's."}, "notes": ["A carrier's mass is the harmonic mean over directions.", "The distance to the next band is the least at one k-point, among the states within 0.1 eV of the edge.", "A density-of-states mass gives the effective density of states at 300 K, and can lie under the conductivity mass where a band isn't parabolic.", "The remaining notes are on the crystal's structure and ground state.", "The gap in r²SCAN is typically 20 to 30% too narrow, by our tests."], "values": {"electron_mass_mₑ": 0.43, "electron_masses_by_direction_mₑ": {"along [10−1]": 0.54, "across that direction": 0.39}, "electron_density_of_states_mass_mₑ": 0.45, "effective_density_of_conduction_states_at_300_K_per_cm3": 7.5e+18, "conduction_bottom_at": "Γ", "distance_to_the_next_conduction_band_eV": 0.87, "hole_mass_mₑ": 13, "hole_masses_by_direction_mₑ": {"at 11° from [101]": 10, "at 8° from [10−1]": 14, "along b": 17}, "hole_density_of_states_mass_mₑ": 10, "effective_density_of_valence_states_at_300_K_per_cm3": 8.5e+20, "valence_top_at": "Γ", "distance_to_the_next_valence_band_eV": 0.0}, "structure": {"cell": {"a": 7.685, "b": 12.134, "c": 7.286, "beta": 105.73}, "sites": [["Cs", "4g", 0, 0.2035, 0], ["Cs", "4h", 0, 0.2591, 0.5], ["Cs", "4i", 0.3722, 0, 0.1629], ["Ga", "4i", 0.1553, 0, 0.6519], ["O", "4i", 0.1017, 0, 0.3767], ["O", "8j", 0.2294, 0.3748, 0.2315]], "relaxed_in": "r²SCAN", "starting_structure": "a calculated one from the Materials Project"}, "ground_state": {"method": "r²SCAN", "program": "dft", "energy_above_hull_meV_per_atom": 0, "magnetic_order": "none"}, "run_times": {"this_property": ["r²SCAN single point with band energies, 6 runs (14 atoms, 30 k-points): from 8 s (bands at 42 k-points) to 35 s (bands at 320 k-points) on 16 vCPUs, summing to 2.0 min.", "BoltzTraP2, band interpolation and Boltzmann transport (14 atoms, 10 bands, 610 irreducible k-points): 32 s on 4 vCPUs (AMD EPYC).", "Together these used 35 vCPU-minutes."]}}